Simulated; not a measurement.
{"formula": "NaGdTiO4", "space_group": "P4/nmm", "property": "magnetic ground state among collinear orders", "method": {"name": "r²SCAN", "program": "dft", "known_error": "On compounds whose moments are Gd's in our tests, it told rightly whether a magnet has a net moment or is an antiferromagnet in 74 of 88, and gave a net moment to 14 of the 68 antiferromagnets. Its competing phases and elements may have used one too. Put on one zero, their energies agreed within 0.13 meV per atom in nine of ten, but about one magnetic run in fifty ended in another state."}, "notes": ["The moments are spins alone, and a site's is that within a sphere whose radius is about 0.4 of its atom's shortest bond.", "A real form can lie above another if it is made at high pressure or temperature. DFT can also misrank two forms, as r²SCAN puts rutile above anatase, and hcp Co above bcc.", "The gap in r²SCAN is typically 20 to 30% too narrow, by our tests."], "caution": "Some of these results are doubtful; see the notes after them.", "structure": {"origin_choice": 2, "cell": {"a": 3.7, "c": 12.826}, "sites": [["Na", "2c", 0.25, 0.25, 0.0828], ["Gd", "2c", 0.25, 0.25, 0.3939], ["Ti", "2c", 0.25, 0.25, 0.7678], ["O", "2c", 0.25, 0.25, 0.5672], ["O", "2c", 0.25, 0.25, 0.9044], ["O", "4f", 0.75, 0.25, 0.2709]], "relaxed_in": "r²SCAN", "starting_structure": "a calculated one from the Materials Project"}, "values": {"magnetic_order": "antiferromagnetic", "kind_of_order_is_decided_in_this_method": true, "net_moment_μB_per_formula_unit": 0.0, "site_moments_μB": {"Gd": [6.84, -6.84]}, "list_of_orders": [{"order": "spins opposed in all of the Gd–Gd pairs at 3.70 Å, half at 3.78 Å, none at 5.23 Å and half at 10.44 Å", "energy_meV_per_magnetic_atom": -2.4}, {"order": "the ground state's order (spins opposed in none of the Gd–Gd pairs at 3.70 Å, all at 3.78 Å, none at 5.23 Å and all at 10.44 Å)", "energy_meV_per_magnetic_atom": -2.3}, {"order": "spins opposed in none of the Gd–Gd pairs at 3.70 Å, all at 3.78 Å, none at 5.23 Å and none at 10.44 Å", "energy_meV_per_magnetic_atom": -2.3}, {"order": "spins opposed in half of the Gd–Gd pairs at 3.70 Å, half at 3.78 Å, all at 5.23 Å and half at 10.44 Å", "energy_meV_per_magnetic_atom": -2.0}, {"order": "parallel spins", "energy_meV_per_magnetic_atom": 0}]}, "ground_state": {"method": "r²SCAN", "program": "dft", "energy_above_hull_meV_per_atom": 21}, "notes_on_the_results": {"notes": ["By their coarse meshes of k-points, the list's energies can be several meV off.", "Another structure of this formula, one from the Materials Project in space group Pbcm, lies 7 meV per atom below the crystal.", "Spins are parallel out to 3.70 Å, and opposed in all of the Gd–Gd pairs at 3.78 Å and in none at 5.23 Å. The spins form alternating (001) layers, 2.7 to 10.1 Å apart. The pairs that O bridges at over 140° are Gd–O–Gd at 5.23 Å (158°), all parallel.", "This is the lowest state found from seven collinear starts. The list's distances and energies, per Gd, are from rougher runs with fewer k-points, on the structure relaxed from parallel spins. With the full k-points, and relaxed only where that promised a gain, this state lies 2.3 meV per Gd below parallel spins. Relaxing this order promised next to no gain, so its structure is the one to which the parallel start relaxed. The order that is lowest in the list has no final run to set against this one, so the pattern of the opposed spins is in doubt. The list leaves out further states, from −1.3 up."]}}